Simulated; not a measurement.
{"formula": "Ti3Ir2Au", "space_group": "P4/mmm", "property": "Mössbauer parameters", "of": {"nucleus": "197Au"}, "method": {"name": "r²SCAN", "program": "dft", "known_error": "Those of linear gold(I) were 11 to 38% too small, and those of square-planar gold(III) up to 1.9 mm/s off, most of all where the measured one is near zero. These runs use the DFT code's usual PAW data, as the ground state did."}, "notes": ["The hyperfine field rests on the calculated magnetic order, leaves out its orbital and dipolar parts, which can be as large, and isn't given as a value. It has hardly been tested at this nucleus, and may be several times off.", "Spin–orbit coupling is left out, which can move the gradients at and beside Ir and Au. In our tests it moved some heavy elements' by next to nothing, and Bi's in Bi₂Se₃ by over half.", "The gradients are those of the magnetic state, whose order, uneven filling of the orbitals or slight distortion can give a site a gradient or an asymmetry that the structure's symmetry forbids.", "The line was fitted to shifts from −1.47 to +2.45 mm/s, so one outside that range may be further off.", "The remaining notes are on the crystal's structure and ground state.", "r²SCAN can give a metal moments that are too large, or that the real one lacks, and can choose the wrong order."], "structure": {"cell": {"a": 2.935, "c": 10.865}, "sites": [["Ti", "1a", 0, 0, 0], ["Ti", "2g", 0, 0, 0.316], ["Ir", "2h", 0.5, 0.5, 0.1515], ["Au", "1d", 0.5, 0.5, 0.5]], "relaxed_in": "r²SCAN", "starting_structure": "a calculated one from the Alexandria database"}, "values": {"sites": {"Au": {"isomer_shift_mm_per_s": null, "quadrupole_splitting_mm_per_s": -0.38, "Vzz_1e21_V_per_m2": -3.63, "asymmetry": 0, "Vzz_axis": "along c", "contact_hyperfine_field_T": null}}}, "ground_state": {"method": "r²SCAN", "program": "dft", "energy_above_hull_meV_per_atom": 24, "magnetic_order": "ferromagnetic"}, "notes_on_the_results": {"notes": ["The parameters are for atoms at rest. Velocities are for the γ ray of 77.3 keV. The splitting has the sign of eQVzz, for the ground level's tabulated quadrupole moment Q of +547 mb (Stone, IAEA, INDC(NDS)-0833, 2021).", "At Au the isomer shift comes out as +4.41 mm/s.", "At Au the calculation gives a contact hyperfine field of −52.7 T, counted as positive along the crystal's net spin moment.", "By Löwdin's projections in the DFT code, Au's d orbitals hold 9.60 electrons, and dxy + dx²−y² − (dxz + dyz)/2 − dz² is +0.04, with z along the axis of Vzz. These counts move charge from anions to cations, so they compare only between sites with like neighbours, and to about 0.03 electron. A positive imbalance makes Vzz more positive, but uneven p orbitals, which aren't counted, often outweigh it.", "The isomer shift is against a source in Pt, from the density at the nucleus by a straight line that is fitted to the measured shifts of 12 sites. It misses those by nearly a fifth of their range, so the shift isn't given as a value."]}, "run_times": {"this_property": ["r²SCAN single point with electric field gradients (6 atoms, 4,232 k-points, spin-polarised): 87 s on 4 vCPUs (Intel Xeon).", "r²SCAN single point with electric field gradients on a coarser k-mesh as a check (6 atoms, 1,936 k-points, spin-polarised): 2.4 min on 4 vCPUs (Intel Xeon).", "r²SCAN single point (6 atoms, 1,152 k-points, spin-polarised): 74 s on 4 vCPUs (AMD EPYC).", "Together these used 20 vCPU-minutes."]}}